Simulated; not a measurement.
{"material": "amorphous Hf₇₆Y₁₈Si₆ oxide", "family": "amorphous high-κ oxides", "design": {"base": "Hf", "second": "Si", "second_percent": 6, "third": "Y", "third_percent": 18, "fourth": null, "fourth_percent": 0, "nitrogen": 0}, "nominal_atomic_percent": {"Hf": 26.12, "O": 65.64, "Si": 2.06, "Y": 6.19}, "method": "One cell of this glass, which learned potentials quenched from the melt and DFT then relaxed. One cell's values scatter about the glass's. Springs kept the hot anions from pairing. So fast a quench leaves more disorder than a real glass has, and the composition may really crystallise or unmix. VASP then calculated the cells in r²SCAN+rVV10 at one k-point, without spin. A cell counts as relaxed if no force is over 0.15 eV/Å. A learned potential proposes how the ions follow a strain or a field, and directions in which it slides are pinned. That can leave one cell's modulus a fifth too high. The moduli are Voigt's averages, an upper bound. Neighbours are counted within 1.32 times the cation's usual distance to its three nearest anions, and their means are over the cations. The mean bond length averages each kind of bond's median. The formation energy is from the elements' crystals and molecules, whose runs had their own cutoff and k-meshes, with no correction. The electrons' responses are plain r²SCAN's. The spectrum is of independent electrons on a finer mesh, with the empty bands raised by HSE06's shift. Tauc's line is fitted where α is 30,000 to 200,000 per cm, and no gap is given where it ends well below the cells' lowest transitions. The index is at 633 nm, from ε∞ in a finite field, with that spectrum's dispersion.", "check_against_measurements": {"summary": "Against measurements on dense films and bulk glasses of oxides and oxynitrides, this method's mean error, and its root-mean-square error in a change, were: density 1% low and 5% (45 cases); Young's modulus 18% low and 21% (29 cases); index 1% high and 3% (34 cases); dielectric constant κ 3% low and 37% (76 cases); Tauc gap 13% low and 23% (31 cases, and 1 with no value). Over amorphous materials of all sorts, they were 1% high and 2% for 50 bond lengths, and 1% high and 13% for 53 coordination numbers. No formation energy or thermal conductivity was compared.", "properties": {"density": {"bar": "met", "least_change_taken_as_resolved": "12%"}, "Young's modulus": {"bar": "missed, with an error in a change of 21% (23% among films), against a bar of 11% and 64% for predicting no change", "least_change_taken_as_resolved": "26%"}, "refractive index": {"bar": "missed, with an error in a change of 4.1% among films, against a bar of 3.5% and 19% for predicting no change", "least_change_taken_as_resolved": "7%"}, "dielectric constant κ": {"bar": "missed, with an error in a change of 37% (45% among films), against a bar of 15% and 90% for predicting no change", "least_change_taken_as_resolved": "57%"}, "Tauc gap": {"bar": "missed, with an error in a change of 23%, against a bar of 9% and 39% for predicting no change", "least_change_taken_as_resolved": "26%"}, "mean bond length": {"bar": "missed, with an error in a change of 2.7% among films, against a bar of 2% and 22% for predicting no change", "least_change_taken_as_resolved": "4%"}, "mean coordination number": {"bar": "missed, with an error in a change of 13% (15% among films), against a bar of 10% and 69% for predicting no change", "least_change_taken_as_resolved": "17%"}}}, "atoms_in_the_cell": {"Hf": 26, "O": 65, "Si": 2, "Y": 6}, "density_g_per_cm3": 8.393, "youngs_modulus_gpa": 158.781, "mean_coordination": 6.235, "mean_bond_length_angstrom": 2.136, "formation_energy_ev_per_atom": -3.729, "static_dielectric_constant": 17.585, "refractive_index": 2.042, "tauc_gap_ev": 5.67, "bulk_modulus_gpa": 130.247, "shear_modulus_gpa": 61.22, "electronic_dielectric_constant": 4.056, "hse06_gap_between_levels_at_gamma_ev": 5.304, "failures": [], "structure_from_the_learned_potential": {"cubic_cell_side_angstrom": 10.783, "positions_angstrom": {"Hf": [[5.069, 8.395, 1.291], [8.789, 2.013, 7.624], [6.372, 7.305, 3.912], [0.808, 0.8, 5.947], [6.39, 10.24, 9.123], [8.331, 4.721, 10.253], [0.084, 7.208, 1.332], [0.325, 1.816, 2.651], [4.764, 8.411, 6.786], [8.658, 4.494, 2.739], [3.346, 0.882, 8.277], [5.857, 6.682, 9.377], [8.518, 1.715, 0.191], [5.536, 3.175, 9.234], [0.334, 4.097, 5.315], [3.288, 3.039, 3.579], [6.744, 1.782, 4.686], [0.702, 4.369, 8.657], [5.601, 1.254, 1.267], [2.22, 7.262, 9.608], [1.204, 7.697, 6.567], [8.348, 9.589, 6.625], [9.566, 7.434, 8.905], [1.25, 9.497, 3.33], [2.403, 4.192, 0.475], [5.523, 4.642, 1.475]], "O": [[4.483, 8.002, 3.155], [1.068, 3.235, 10.197], [0.978, 9.237, 5.352], [4.024, 2.739, 7.914], [0.971, 6.152, 5.107], [4.997, 9.771, 5.311], [9.546, 6.301, 10.652], [4.239, 3.579, 0.004], [1.579, 2.312, 4.556], [5.794, 6.871, 5.828], [6.734, 2.804, 0.707], [3.164, 4.743, 2.326], [10.006, 10.765, 6.989], [9.276, 3.535, 0.854], [9.779, 7.889, 6.776], [1.361, 1.115, 7.898], [9.515, 4.107, 8.582], [1.552, 4.035, 6.943], [8.901, 9.266, 8.882], [6.86, 8.501, 2.268], [9.51, 5.062, 5.839], [3.141, 7.262, 6.06], [1.669, 7.657, 2.688], [6.285, 4.887, 10.189], [0.018, 0.319, 3.954], [7.473, 5.35, 1.408], [3.44, 4.445, 4.955], [10.308, 3.407, 3.48], [4.906, 2.773, 2.433], [7.454, 3.22, 3.633], [2.926, 0.342, 6.257], [6.585, 0.657, 2.869], [4.149, 7.202, 8.479], [9.646, 1.289, 9.416], [7.83, 6.327, 8.658], [7.559, 2.797, 9.173], [6.664, 8.695, 7.564], [1.484, 10.449, 1.521], [10.302, 2.424, 6.264], [0.595, 6.464, 8.324], [6.122, 8.514, 10.226], [5.441, 5.655, 3.198], [10.113, 5.932, 2.652], [2.636, 5.206, 9.201], [8.015, 8.554, 4.799], [7.863, 5.928, 4.151], [4.639, 1.609, 4.771], [9.537, 0.907, 1.709], [1.544, 6.094, 0.455], [4.566, 10.028, 8.127], [7.449, 0.434, 7.709], [3.056, 8.584, 0.213], [8.029, 0.327, 5.103], [5.146, 1.147, 9.703], [1.79, 8.749, 8.167], [4.247, 10.442, 1.191], [7.342, 2.897, 6.373], [2.937, 10.586, 3.747], [4.863, 6.52, 0.517], [2.018, 2.567, 1.903], [10.114, 8.678, 2.689], [5.649, 4.853, 7.847], [7.157, 0.192, 0.199], [0.32, 8.317, 10.295], [2.406, 0.21, 10.0]], "Si": [[3.912, 0.135, 4.972], [2.746, 10.17, 0.545]], "Y": [[8.351, 10.085, 3.053], [3.621, 4.936, 7.085], [0.236, 10.405, 9.105], [9.693, 7.067, 4.526], [7.397, 5.142, 6.409], [3.151, 6.381, 3.807]]}}, "structure_relaxed_by_dft": {"cubic_cell_side_angstrom": 10.745, "positions_angstrom": {"Hf": [[5.034, 8.371, 1.286], [8.757, 2.017, 7.581], [6.347, 7.309, 3.905], [0.805, 0.784, 5.922], [6.398, 10.19, 9.108], [8.286, 4.706, 10.204], [0.078, 7.179, 1.313], [0.351, 1.774, 2.623], [4.739, 8.383, 6.776], [8.651, 4.48, 2.711], [3.342, 0.874, 8.246], [5.825, 6.646, 9.345], [8.494, 1.725, 0.187], [5.521, 3.162, 9.185], [0.341, 4.068, 5.27], [3.284, 3.007, 3.562], [6.707, 1.778, 4.66], [0.7, 4.338, 8.63], [5.574, 1.272, 1.239], [2.23, 7.234, 9.581], [1.198, 7.654, 6.55], [8.306, 9.562, 6.605], [9.534, 7.421, 8.879], [1.213, 9.449, 3.32], [2.41, 4.168, 0.468], [5.504, 4.628, 1.484]], "O": [[4.458, 7.979, 3.147], [1.044, 3.213, 10.184], [0.966, 9.19, 5.332], [4.027, 2.724, 7.855], [0.969, 6.123, 5.089], [4.992, 9.723, 5.278], [9.544, 6.255, 10.603], [4.239, 3.505, 0.02], [1.576, 2.277, 4.54], [5.775, 6.85, 5.818], [6.738, 2.812, 0.727], [3.176, 4.721, 2.303], [9.968, 10.724, 6.972], [9.262, 3.534, 0.837], [9.742, 7.865, 6.777], [1.359, 1.139, 7.866], [9.476, 4.088, 8.503], [1.546, 4.002, 6.916], [8.823, 9.246, 8.874], [6.83, 8.486, 2.253], [9.471, 5.039, 5.78], [3.13, 7.22, 6.046], [1.662, 7.63, 2.667], [6.241, 4.858, 10.163], [10.727, 0.307, 3.945], [7.453, 5.348, 1.387], [3.403, 4.421, 4.931], [10.304, 3.388, 3.433], [4.925, 2.769, 2.457], [7.455, 3.22, 3.636], [2.918, 0.298, 6.245], [6.555, 0.663, 2.855], [4.111, 7.196, 8.465], [9.61, 1.297, 9.365], [7.805, 6.305, 8.658], [7.541, 2.797, 9.156], [6.64, 8.64, 7.544], [1.451, 10.455, 1.528], [10.257, 2.41, 6.218], [0.612, 6.433, 8.3], [6.09, 8.476, 10.203], [5.425, 5.642, 3.201], [10.101, 5.907, 2.648], [2.643, 5.161, 9.184], [7.984, 8.533, 4.787], [7.834, 5.926, 4.108], [4.605, 1.595, 4.76], [9.508, 0.901, 1.696], [1.55, 6.072, 0.454], [4.57, 9.991, 8.107], [7.409, 0.439, 7.676], [3.02, 8.569, 0.229], [7.995, 0.342, 5.096], [5.142, 1.143, 9.679], [1.791, 8.727, 8.136], [4.222, 10.421, 1.208], [7.278, 2.891, 6.365], [2.904, 10.546, 3.73], [4.81, 6.491, 0.507], [2.051, 2.543, 1.893], [10.069, 8.639, 2.662], [5.625, 4.87, 7.835], [7.138, 0.198, 0.206], [0.306, 8.301, 10.248], [2.402, 0.228, 9.968]], "Si": [[3.894, 0.116, 4.948], [2.723, 10.159, 0.562]], "Y": [[8.324, 10.068, 3.03], [3.602, 4.917, 7.045], [0.237, 10.388, 9.081], [9.661, 7.045, 4.507], [7.364, 5.131, 6.364], [3.134, 6.354, 3.791]]}}, "run_times": ["melt and quench on the learned potential PET-MAD-S 1.6 (with VASP's single points, to correct its pressure), 6 runs (99 atoms): 6,061 to 10,644 s each on 4 vCPUs (AMD EPYC).", "r²SCAN+rVV10 relaxation in VASP, 6 runs (99 atoms): 256 to 826 s each on 16 vCPUs (AMD EPYC, Intel Xeon).", "r²SCAN response to a field in VASP, 4 runs (99 atoms): 1,129 to 1,822 s each on 16 vCPUs (AMD EPYC, Intel Xeon).", "r²SCAN+rVV10 force constants in VASP, 4 runs (99 atoms): 522 to 1,160 s each on 16 vCPUs (AMD EPYC, Intel Xeon).", "r²SCAN+rVV10 elastic constants in VASP, 6 runs (99 atoms): 794 to 1,313 s each on 16 vCPUs (AMD EPYC, Intel Xeon).", "HSE06 levels in VASP, 4 runs (99 atoms): 182 to 352 s each on 16 vCPUs (AMD EPYC, Intel Xeon).", "r²SCAN optical spectrum in VASP, 4 runs (99 atoms): 310 to 835 s each on 16 vCPUs (AMD EPYC)."]}